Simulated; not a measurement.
{"formula": "Ca3Mg2Au3", "space_group": "P6_3/mcm", "property": "relaxed structure and formation energy", "method": {"name": "r²SCAN", "program": "our DFT code", "known_error": "On alloys and other crystals with few anions or none in our tests, it missed measured formation enthalpies by 0.05 eV per atom and volumes by 1.5% on average. Its competing phases and elements may have used any of our builds. Put on one zero, their energies agreed within 0.13 meV per atom in nine of ten, but about one magnetic run in fifty ended in another state."}, "notes": ["A learned potential took the relaxation's first steps, and DFT finished it. No distortion of lower symmetry was looked for, except any that an order of spins or orbitals brings, so the crystal may be unstable against one.", "The values with spin–orbit coupling rest on a further run, with no atom moved. All the others leave it out. In our tests on six compounds, our DFT code and VASP differed by 0.01 eV per atom on average in the coupling's effect on the formation energy.", "The hull is built from a list of measured and predicted phases of these elements, in the same method. Most of those were relaxed by a learned potential and then loosely by DFT, which in a few left the potential's cell as it was.", "In our tests the cohesive energies of 22 transition metals missed by 0.4 eV per atom on average, and a compound carries its elements' errors in proportion.", "The states at the Fermi level are averaged over about 0.1 eV.", "The formation energy is relative to fcc Ca, hcp Mg and fcc Au.", "Our list of phases has no other structure of this formula, so none was compared."], "values": {"formation_energy_eV_per_atom": -0.684, "energy_above_hull_meV_per_atom": 43, "cohesive_energy_eV_per_atom": 3.18, "band_gap_eV": 0.0, "states_at_fermi_level_per_eV_per_atom": 0.56, "unenhanced_sommerfeld_coefficient_mJ_per_K2_per_mol_of_atoms": 1.31, "density_g_per_cm3": 6.59, "volume_Å3_per_atom": 23.92, "magnetic_order": "none", "formation_energy_with_spin_orbit_eV_per_atom": -0.699, "band_gap_with_spin_orbit_eV": 0.0, "states_at_fermi_level_with_spin_orbit_per_eV_per_atom": 0.51, "dimensions_of_bonding": 3, "is_polar": false, "nearest_neighbours_Å": {"Ca–Au": 2.89, "Mg–Mg": 2.99}, "neighbours": {"Ca": "5 Au (1 at 2.89, 2 at 3.00 and 2 at 3.17 Å) and 4 Mg at 3.51 Å", "Mg": "2 Mg at 2.99 Å, 6 Au at 3.04 Å and 6 Ca at 3.51 Å", "Au": "5 Ca (1 at 2.89, 2 at 3.00 and 2 at 3.17 Å), 4 Mg at 3.04 Å and 2 Au at 3.50 Å"}, "shortest_distances_of_other_pairs_Å": {"Ca–Ca": 3.78}, "lowest_mixture_of_other_formulas": [{"formula": "CaMgAu", "space_group": "Pnma", "share_of_atoms": 0.75, "formation_energy_eV_per_atom": -0.685, "structure_is_from": "OQMD"}, {"formula": "CaAu", "space_group": "P2_1/m", "share_of_atoms": 0.25, "formation_energy_eV_per_atom": -0.853, "structure_is_by_analogy": true}], "energy_above_that_mixture_meV_per_atom": 43}, "structure": {"cell": {"a": 8.6, "c": 5.975}, "sites": [["Ca", "6g", 0.2701, 0, 0.25], ["Mg", "4d", "1/3", "2/3", 0], ["Au", "6g", 0.6058, 0, 0.25]], "relaxed_in": "r²SCAN", "before_relaxation": {"source": "a calculated one from the Alexandria database", "space_group": "P6_3/mcm", "cell": {"a": 8.661, "c": 6.001}, "sites": [["Ca", "6g", 0.2666, 0, 0.25], ["Mg", "4d", "1/3", "2/3", 0], ["Au", "6g", 0.6051, 0, 0.25]]}}, "notes_on_the_results": {"notes": ["The relaxed crystal is itself among the listed phases, one from Alexandria.", "No lower state came from starting with parallel spins."]}, "run_times": {"relaxation_and_ground_state": ["The learned potential PET-MAD, first guess at the structure, which DFT may not use (16 atoms): 12 s on 4 vCPUs (Intel Xeon).", "Our DFT code, r²SCAN single point, 5 runs (16 atoms): from 14 s (96 k-points, light settings) to 40 s (96 k-points, spin-polarised, light settings) on 4 vCPUs (Intel Xeon), summing to 2.5 min.", "Our DFT code, r²SCAN relaxation, 2 runs (16 atoms, 4 steps): 14 s (324 k-points) and 20 s (175 k-points) on 16 vCPUs (Intel Xeon).", "Our DFT code, r²SCAN single point with band energies (16 atoms, 175 k-points, bands at 78 k-points): 8 s on 16 vCPUs (AMD EPYC).", "Our DFT code, r²SCAN single point with density of states (16 atoms, 80 k-points, 640-point k-mesh for the density of states): 11 s on 16 vCPUs (AMD EPYC).", "Our DFT code, r²SCAN+SOC single point with density of states (16 atoms, 80 k-points, 640-point k-mesh for the density of states): 41 s on 16 vCPUs (Intel Xeon).", "Together these used 36 vCPU-minutes."]}}